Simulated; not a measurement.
{"formula": "CaMoO3", "space_group": "P2_1/c", "property": "electronic permittivity and Born charges", "method": {"name": "HSE06 perturbation theory, with the ions held, on the structure from r²SCAN+U (U = 2.7 eV on Mo), in its magnetic order", "program": "dft", "known_error": "In our tests of HSE06 on 15 magnetic insulators, beside four in which it gave no value or didn't finish, the electronic permittivity was typically 6% from the measured one, and no crystal's mean error was much over 10%, except in two compounds of Eu, whose values were 20 and 51% too high, but no tested crystal had a moment on a 4d or 5d metal."}, "notes": ["The indices and the reflectance, at normal incidence, hold well below the gap and above the vibrations, and the polarisability is by Clausius and Mossotti's relation. A single permittivity is a mean over directions, and the single index and the reflectance follow from the mean electronic permittivity. The principal indices are listed lowest first, and the birefringence is their spread.", "Tensors have x along a and y in the plane of a and b, and a Born tensor is that of the atom at its site's listed position, with a row for each direction of the field. An element's sites are numbered in the structure's order.", "The structure's stability wasn't tested in HSE06.", "The remaining notes are on the crystal's structure and ground state.", "The gap in r²SCAN+U may be too narrow, but a U on Mo or W can also open a gap in a crystal that is really a metal.", "r²SCAN+U can choose the wrong magnetic order, or give one to a crystal that really has none."], "caution": "Some of these results are doubtful; see the notes after them.", "structure": {"cell": {"a": 7.711, "b": 5.466, "c": 5.692, "beta": 89.97}, "sites": [["Ca", "4e", 0.2502, 0.0164, 0.4458], ["Mo", "2a", 0, 0, 0], ["Mo", "2b", 0.5, 0, 0], ["O", "4e", 0.0486, 0.2037, 0.6957], ["O", "4e", 0.2503, 0.5951, 0.5308], ["O", "4e", 0.4482, 0.1933, 0.709]], "relaxed_in": "r²SCAN+U (U = 2.7 eV on Mo)", "starting_structure": "a calculated one from the Alexandria database"}, "values": {"electronic_permittivity": 7.06, "refractive_index": 2.66, "principal_refractive_indices": [2.462, 2.491, 2.986], "birefringence": 0.524, "reflectance_below_the_gap": 0.205, "electronic_polarisability_Å3_per_formula_unit": 9.58, "electronic_permittivity_tensor": [[8.91, 0, 0], [0, 6.06, 0], [0, 0, 6.21]], "born_charges_e": [{"site": "Ca", "mean": 2.49, "tensor": [[2.47, -0.05, -0.06], [0, 2.52, 0.13], [0.05, 0.22, 2.48]]}, {"site": "Mo1", "mean": 5.83, "tensor": [[6.5, -1.04, -0.29], [0.51, 5.82, 0.54], [0.57, 1.45, 5.18]]}, {"site": "Mo2", "mean": 5.74, "tensor": [[6.18, 0.69, -1.0], [-0.47, 4.98, -1.44], [0.58, -0.43, 6.06]]}, {"site": "O1", "mean": -2.68, "tensor": [[-1.76, -0.12, 0.05], [0.18, -3.23, 1.54], [-0.13, 1.66, -3.06]]}, {"site": "O2", "mean": -2.88, "tensor": [[-5.31, -0.07, 0.79], [0.05, -1.76, -0.03], [-0.07, 0.13, -1.55]]}, {"site": "O3", "mean": -2.72, "tensor": [[-1.74, -0.17, -0.14], [0.27, -2.92, 1.76], [-0.42, 1.52, -3.48]]}]}, "ground_state": {"method": "r²SCAN+U", "program": "dft", "energy_above_hull_meV_per_atom": 0, "magnetic_order": "antiferromagnetic"}, "notes_on_the_results": {"notes": ["Where the gap without exact exchange is narrow or closed, as it is here, HSE06's electronic permittivity can be far off.", "The remaining notes are on the crystal's structure and ground state.", "The crystal's structure is within 0.1 Å of space group Pnma."]}, "run_times": {"this_property": ["HSE06 single point (20 atoms, 36 k-points, spin-polarised): 8.3 min on 16 vCPUs (AMD EPYC).", "HSE06 DFPT permittivity and Born charges with their ground state (20 atoms, 36 k-points, spin-polarised): 36 min on 32 vCPUs (AMD EPYC).", "Together these used 22 vCPU-hours."]}}